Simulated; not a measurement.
{"formula": "SrLa2In3", "space_group": "P4/mmm", "property": "plasma frequency and Fermi velocity", "method": {"name": "r²SCAN", "program": "The DFT code and BoltzTraP2 26.3.1", "known_error": "In our tests on 28 metals, its plasma frequencies missed the measured ones by 13% in the median and were mostly too high, most of all in the magnets Fe and FeSn, at 1.7 and 2.6 times the measured."}, "notes": ["BoltzTraP2 interpolated the bands from 270 irreducible k-points. The sums over the Fermi surface are at 300 K, without spin–orbit coupling. The plasma frequency is Drude's, unscreened. All electrons are taken to have one mean free path λ, which isn't calculated. Correlations that make electrons heavier are left out."], "structure": {"cell": {"a": 4.012, "c": 11.875}, "sites": [["Sr", "1a", 0, 0, 0], ["La", "2g", 0, 0, 0.3335], ["In", "1d", 0.5, 0.5, 0.5], ["In", "2h", 0.5, 0.5, 0.1759]], "relaxed_in": "r²SCAN", "starting_structure": "a calculated one from the Alexandria database"}, "values": {"plasma_frequency_eV": 3.41, "rms_fermi_velocity_1e5_m_per_s": 5.31, "resistivity_times_mean_free_path_1e-16_ohm_m2": 25.8, "lowest_plasma_frequency_eV": 2.95, "highest_plasma_frequency_eV": 3.61, "resistivity_times_mean_free_path_along_best_axis_1e-16_ohm_m2": 21.8, "resistivity_times_mean_free_path_along_worst_axis_1e-16_ohm_m2": 41.2}, "ground_state": {"method": "r²SCAN", "program": "dft", "energy_above_hull_meV_per_atom": 31, "magnetic_order": "none"}, "notes_on_the_results": {"notes": ["The plasma frequency is 3.61 eV in the ab plane and 2.95 along c, with a root mean square of 3.41. On their own k-mesh, these sums have 0.50 states per eV and atom at the Fermi level.", "The resistivity times λ is 21.8 × 10⁻¹⁶ Ω m² in the ab plane and 41.2 along c, with a harmonic mean of 25.8."]}, "run_times": {"this_property": ["r²SCAN single point with band energies, 2 runs (6 atoms, 256 k-points): 15 s (bands at 115 k-points) and 17 s (bands at 50 k-points) on 4 vCPUs (AMD EPYC).", "r²SCAN single point with band energies, 3 runs (6 atoms, 256 k-points): from 8 s (bands at 270 k-points) to 13 s (bands at 320 k-points) on 16 vCPUs (AMD EPYC), summing to 31 s.", "BoltzTraP2, band interpolation and Boltzmann transport, 3 runs (6 atoms, 7 bands): from 7 s (50 irreducible k-points) to 10 s (270 irreducible k-points) on 4 vCPUs (AMD EPYC), summing to 24 s.", "Together these used 12 vCPU-minutes."]}}